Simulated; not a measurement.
{"formula": "EuYGe2O7", "space_group": "C2", "property": "Bader charges", "method": {"name": "r²SCAN, with Bader's analysis of the density", "program": "our DFT code", "known_error": "In our tests on over 100 crystals, our DFT code's and VASP's mean charges of an element differed by 0.01 e in the median, and by about 0.3 e at most, in perchlorates, where our DFT code's match a calculation with all the electrons."}, "notes": ["A Bader charge is not an oxidation state: in a salt it's usually smaller, and in an alloy it also counts how the atoms share the space.", "Our own script averages the atoms' charges, and gives any maximum of the density on a bond between two like atoms of a non-metal or metalloid to those atoms.", "The remaining notes are on the crystal's structure and ground state.", "r²SCAN puts Eu's filled 4f levels too high, which narrows the gap of a compound of divalent Eu or closes it, and its volume can be 5% too small. It also binds trivalent Eu too weakly, by about 0.6 eV for each Eu atom beyond its usual error, in our test against measurement.", "Beside the open 4f shell of trivalent Ce, Eu or Yb, the gap in r²SCAN usually opens at the 4f levels, and was 4 to 8 times too narrow in our tests on five oxides.", "r²SCAN can choose the wrong magnetic order, or give one to a crystal that really has none."], "caution": "The crystal's structure or ground state is in some doubt; see the notes after the results.", "structure": {"cell": {"a": 7.083, "b": 9.267, "c": 4.928, "beta": 102.06}, "sites": [["Eu", "2a", 0, 0, 0], ["Y", "2a", 0, 0.6114, 0], ["Ge", "4c", 0.2238, 0.2998, 0.4105], ["O", "2b", 0, 0.2655, 0.5], ["O", "4c", 0.1072, 0.8045, 0.276], ["O", "4c", 0.226, 0.4577, 0.2173], ["O", "4c", 0.2508, 0.6469, 0.7878]], "relaxed_in": "r²SCAN", "starting_structure": "a calculated one from the Alexandria database"}, "values": {"mean_charges_e": {"Eu": 2.17, "Y": 2.3, "Ge": 2.5, "O": -1.35}, "mean_basin_volumes_Å3": {"Eu": 16.1, "Y": 13.1, "Ge": 7.7, "O": 16.2}}, "ground_state": {"method": "r²SCAN", "program": "our DFT code", "energy_above_hull_meV_per_atom": 28, "magnetic_order": "ferromagnetic", "kind_of_order_is_decided_in_this_method": false}, "notes_on_the_results": {"notes": ["The remaining notes are on the crystal's structure and ground state.", "Its Eu has a moment of about 6 μB, which marks it as trivalent, or nearly so. The real trivalent ion has no moment in its ground state, since its orbital moment, which is left out here, cancels its spin. r²SCAN also puts its one empty majority-spin 4f level at or just above the Fermi level, which closes any real gap or makes it far too narrow.", "The magnetic order is undecided, since the lowest states are too close to rank with confidence.", "The gap depends on the order: in r²SCAN and on the same k-points, another state, with opposed spins and no net moment, has a gap that is 0.06 eV wider."]}, "run_times": {"this_property": ["Our DFT code, r²SCAN single point with Bader charges (11 atoms, 288 k-points, spin-polarised): 87 s on 16 vCPUs (Intel Xeon)."]}}